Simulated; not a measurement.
{"formula": "LaGa4Al2", "space_group": "Immm", "property": "plasma frequency and Fermi velocity", "method": {"name": "r²SCAN", "program": "The DFT code and BoltzTraP2 26.3.1", "known_error": "In our tests on 28 metals, its plasma frequencies missed the measured ones by 13% in the median and were mostly too high, most of all in the magnets Fe and FeSn, at 1.7 and 2.6 times the measured."}, "notes": ["BoltzTraP2 interpolated the bands from 1734 irreducible k-points. The sums over the Fermi surface are at 300 K, without spin–orbit coupling. The plasma frequency is Drude's, unscreened. All electrons are taken to have one mean free path λ, which isn't calculated. Correlations that make electrons heavier are left out."], "values": {"plasma_frequency_eV": 3.76, "rms_fermi_velocity_1e5_m_per_s": 9.15, "resistivity_times_mean_free_path_1e-16_ohm_m2": 32.9, "lowest_plasma_frequency_eV": 1.91, "highest_plasma_frequency_eV": 4.47, "resistivity_times_mean_free_path_along_best_axis_1e-16_ohm_m2": 23.9, "resistivity_times_mean_free_path_along_worst_axis_1e-16_ohm_m2": 107}, "structure": {"cell": {"a": 4.249, "b": 4.285, "c": 15.626}, "sites": [["La", "2a", 0, 0, 0], ["Ga", "4i", 0, 0, 0.4212], ["Ga", "4j", 0.5, 0, 0.3313], ["Al", "4j", 0.5, 0, 0.1726]], "relaxed_in": "r²SCAN", "starting_structure": "a calculated one from the Alexandria database"}, "ground_state": {"method": "r²SCAN", "program": "dft", "energy_above_hull_meV_per_atom": 27, "magnetic_order": "none"}, "notes_on_the_results": {"notes": ["The plasma frequency is 4.47 eV along a, 4.33 along b and 1.91 along c, with a root mean square of 3.76. On their own k-mesh, these sums have 0.13 states per eV and atom at the Fermi level.", "The resistivity times λ is 23.9 × 10⁻¹⁶ Ω m² along a, 24.9 along b and 107 along c, with a harmonic mean of 32.9."]}, "run_times": {"this_property": ["r²SCAN single point with band energies (7 atoms, 336 k-points, bands at 98 k-points): 15 s on 4 vCPUs (AMD EPYC).", "r²SCAN single point with band energies, 6 runs (7 atoms, 336 k-points): from 9 s (bands at 278 k-points) to 19 s (bands at 1,734 k-points) on 16 vCPUs (AMD EPYC), summing to 72 s.", "BoltzTraP2, band interpolation and Boltzmann transport, 4 runs (7 atoms, 4 bands): from 8 s (98 irreducible k-points) to 23 s (1,734 irreducible k-points) on 4 vCPUs (AMD EPYC), summing to 58 s.", "Together these used 24 vCPU-minutes."]}}